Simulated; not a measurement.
{"formula": "ScCo2P2", "space_group": "P-3m1", "property": "magnetic ground state among collinear orders", "method": {"name": "r²SCAN", "program": "dft", "known_error": "On metals of V to Ni other than oxides and halides in our tests, it told rightly whether a magnet has a net moment or is an antiferromagnet in 82 of 96, made strong magnets' net moments 14% too large on average, and gave moments to 13 of 22 that have no magnetic order. Its competing phases and elements may have used any of our builds. Put on one zero, their energies agreed within 0.13 meV per atom in nine of ten, but about one magnetic run in fifty ended in another state."}, "notes": ["r²SCAN puts the magnetic metals Cr, Fe and Co too low in energy beside many of their compounds, so one that has been made can seem unstable, most of all where that element is among its competing phases."], "caution": "Some of these results are doubtful; see the notes after them.", "structure": {"cell": {"a": 3.652, "c": 6.018}, "sites": [["Sc", "1a", 0, 0, 0], ["Co", "2d", "1/3", "2/3", 0.3615], ["P", "2d", "1/3", "2/3", 0.7241]], "relaxed_in": "r²SCAN", "starting_structure": "a calculated one from the Alexandria database"}, "values": {"magnetic_order": "none", "kind_of_order_is_decided_in_this_method": true, "net_moment_μB_per_formula_unit": 0.0}, "ground_state": {"method": "r²SCAN", "program": "dft", "energy_above_hull_meV_per_atom": 66}, "notes_on_the_results": {"notes": ["Another structure of this formula, one from OQMD in space group I4/mmm, lies 57 meV per atom below the crystal.", "No lower state came from starting with parallel or opposed spins."]}}